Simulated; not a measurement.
{"formula": "Ga4SnSb2Se", "space_group": "I-42m", "property": "point defect", "of": {"defect": "Se on Sb's site"}, "method": {"name": "HSE06 supercell at one k-point, with the atoms held where r²SCAN+rVV10 left them after a search in PBEsol, and corrected for its size", "program": "VASP 6.6.1, with our DFT code for the band gap and the permittivities, and pydefect 0.10.1 for the correction", "known_error": "This sort of defect wasn't checked systematically, but donors' levels deeper than 0.1 eV were 0.3 eV from measured ones on average, and anion vacancies' 0.5 eV."}, "notes": ["Charges from +1 to −1 were calculated, in a supercell of 48 atoms whose images lie 11.3 Å apart. There, at one mean-value k-point, away from Γ, VASP relaxed eleven defect structures with PBEsol, and then, with r²SCAN+rVV10, the best at each charge that the defect held. A relaxation stops, often at its first step in the second functional, once it is predicted to gain under 4 meV more in the first or 8 meV in the second, and that gain is counted. One that runs out of steps may have up to 50 meV left. The size correction (after Kumagai and Oba) uses a static permittivity of 16.0 to 17.5 by axis, from our DFT code's perturbation theory with r²SCAN. That functional gives this crystal a direct gap of only 0.35 eV, so the permittivity is a rough one, from a coarse k-mesh that avoids the points of high symmetry.", "A shallow level's depth isn't the hybrid's own, since the model takes its mass and permittivity from the study in r²SCAN.", "The remaining notes are on the crystal's structure and ground state.", "The ground state's two gaps alone don't show whether spin–orbit coupling has inverted the bands.", "With spin–orbit coupling a gap in r²SCAN+rVV10 is usually too narrow, unless the bands are inverted, so it needn't be nearer the real one than the gap without."], "caution": "Some of these results are doubtful; see the notes after them.", "structure": {"cell": {"a": 6.032, "c": 12.081}, "sites": [["Ga", "8i", 0.2473, 0.2473, 0.3778], ["Sn", "2a", 0, 0, 0], ["Sb", "4d", 0, 0.5, 0.25], ["Se", "2b", 0, 0, 0.5]], "relaxed_in": "r²SCAN+rVV10", "starting_structure": "a calculated one from the Alexandria database"}, "values": {"host_band_gap_eV": 0.67, "stable_charges": [1, 0], "transition_levels": [{"charges": "+1/0", "above_valence_band_eV": 0.67, "below_conduction_band_eV": 0.0, "kind": "shallow donor"}]}, "ground_state": {"method": "r²SCAN+rVV10", "program": "our DFT code", "energy_above_hull_meV_per_atom": 47, "magnetic_order": "none"}, "notes_on_the_results": {"notes": ["VASP then ran HSE06 on two of the defect's structures and on the perfect cell, with the atoms held. Those are the states that were stable in r²SCAN or might become so, and the hybrid hasn't tested any other charge. The valence-band top is the perfect cell's highest level, moved by r²SCAN's step from its k-point to the true top, and the gap of 0.7 eV is HSE06's by our DFT code. These values leave out spin–orbit coupling, which narrows the ground state's gap by 0.12 eV.", "As the Fermi level rises through the gap, the defect's charge goes from +1 to 0. (+1/0) is shallow: no deeper state of its electron was found, and a hydrogen-like model with a calculated band mass of 0.061 free-electron masses binds it by under 0.01 eV. No negative state was found to be stable in the gap.", "Counting from the valence-band top, the study from r²SCAN+rVV10's energies, in the same gap, has (+1/0) shallow, under 0.01 eV from the conduction-band bottom by a hydrogen-like model.", "At a charge of +1, it has 4 Ga at 2.60 Å, where Sb had 4 Ga at 2.63 Å.", "In HSE06 some of the charge is in a band at a charge of 0, so that state is left out.", "At a charge of −1 the extra electrons spread widely from each of the search's usual starting structures that settled in PBEsol, whose conduction band lies too low. So four distorted starting structures were relaxed again at a k-point where that band lies 0.59 eV higher. The lowest structure that kept those electrons localised was relaxed in r²SCAN+rVV10 at the usual k-point, and kept them there too.", "These further numbers aren't settled. A state at a charge of 0 isn't counted, since some of the charge is in a band. If it is counted, then by HSE06's own states, at +1 and 0, (+1/0) lies 0.36 eV inside the conduction band. The energy of so spread an electron depends on the cell. At its one k-point, the perfect crystal's lowest empty level lies 0.67 eV above the conduction-band bottom, and the electron gains up to 0.10 eV by exchange with itself.", "With so narrow a gap in r²SCAN the bands are far from parabolic, so the band mass is rough, and so is a shallow level's depth. Only the nearest neighbours are listed, so longer bonds may be left out.", "The remaining notes are on the crystal's structure and ground state.", "In r²SCAN+rVV10, a gap as narrow as this crystal's is often half the real one, or less."]}, "run_times": {"this_property": ["Our DFT code, r²SCAN single point, 2 runs (8 atoms): 7 s (75 k-points) and 12 s (200 k-points) on 4 vCPUs (AMD EPYC).", "Our DFT code, r²SCAN single point with band energies, 4 runs (8 atoms, 5×5×5 k-mesh): from 6 s (bands at 4 k-points) to 19 s (bands at 70 k-points) on 4 vCPUs, summing to 44 s.", "Our DFT code, HSE06 single point with band energies (8 atoms, 75 k-points, bands at 2 k-points): 41 s on 16 vCPUs (AMD EPYC).", "Our DFT code, r²SCAN DFPT permittivity and Born charges with their ground state (8 atoms, 75 k-points): 9.6 min on 4 vCPUs (AMD EPYC 9R45).", "Our DFT code, r²SCAN DFPT Γ-point phonons with their ground state (8 atoms, 75 k-points): 12 min on 16 vCPUs (AMD EPYC).", "pydefect, finite-size charge corrections, 12 runs: 2 to 3 s each on 4 vCPUs, summing to 29 s.", "Its runs, timed or not, include those on the perfect crystal, and the semilocal search for the defect's structures."]}}